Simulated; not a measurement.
{"formula": "BaPt2InSn", "space_group": "P2_1/m", "property": "relaxed structure and formation energy", "method": {"name": "r²SCAN", "program": "our DFT code", "known_error": "On alloys and other crystals with few anions or none in our tests, it missed measured formation enthalpies by 0.05 eV per atom and volumes by 1.5% on average. Its competing phases and elements may have used any of our builds. Put on one zero, their energies agreed within 0.13 meV per atom in nine of ten, but about one magnetic run in fifty ended in another state."}, "notes": ["A learned potential took the relaxation's first steps, and DFT finished it. No distortion of lower symmetry was looked for, except any that an order of spins or orbitals brings, so the crystal may be unstable against one.", "The values with spin–orbit coupling rest on a further run, with no atom moved. All the others leave it out. In our tests on six compounds, our DFT code and VASP differed by 0.01 eV per atom on average in the coupling's effect on the formation energy.", "The hull is built from a list of measured and predicted phases of these elements, in the same method. Most of those were relaxed by a learned potential and then loosely by DFT, which in a few left the potential's cell as it was.", "In our tests the cohesive energies of 22 transition metals missed by 0.4 eV per atom on average, and a compound carries its elements' errors in proportion.", "The states at the Fermi level are averaged over about 0.1 eV.", "A label such as Pt1 counts that element's sites, in the structure's order.", "The formation energy is relative to bcc Ba, fcc Pt, tetragonal In and grey Sn.", "Our list of phases has no other structure of this formula, so none was compared.", "r²SCAN puts grey tin, the reference for Sn, about 0.1 eV per atom too far below white tin, the metal (against the real difference in Mehl et al., arXiv:2010.07168). So a metal's formation energy can be about 0.1 eV too high for each Sn atom, as our fit to measured intermetallics also finds, with a wide scatter. That changes its energy above the hull only where elemental Sn is a competing phase."], "values": {"formation_energy_eV_per_atom": -0.846, "energy_above_hull_meV_per_atom": 0, "cohesive_energy_eV_per_atom": 4.66, "band_gap_eV": 0.0, "states_at_fermi_level_per_eV_per_atom": 0.57, "unenhanced_sommerfeld_coefficient_mJ_per_K2_per_mol_of_atoms": 1.34, "density_g_per_cm3": 10.36, "volume_Å3_per_atom": 24.4, "magnetic_order": "none", "formation_energy_with_spin_orbit_eV_per_atom": -0.814, "band_gap_with_spin_orbit_eV": 0.0, "states_at_fermi_level_with_spin_orbit_per_eV_per_atom": 0.56, "dimensions_of_bonding": 3, "is_polar": false, "nearest_neighbours_Å": {"Pt–Sn": 2.7, "Pt–In": 2.76, "Ba–Pt": 3.19}, "neighbours": {"Ba": "8 Pt at 3.19 to 3.92 Å, 4 In (2 at 3.57, 1 at 3.65 and 1 at 3.67 Å) and 5 Sn (2 at 3.59, 2 at 3.77 and 1 at 3.80 Å)", "Pt1": "1 Sn at 2.71 Å, 4 In (2 at 2.76 and 2 at 2.81 Å) and 4 Ba (2 at 3.58 and 2 at 3.69 Å)", "Pt2": "4 Sn (2 at 2.70, 1 at 2.72 and 1 at 2.74 Å), 2 Pt at 2.94 Å and 4 Ba (1 at 3.19, 2 at 3.53 and 1 at 3.92 Å) [2 more Pt at 3.92 Å]", "In": "4 Pt (2 at 2.76 and 2 at 2.81 Å), 4 In (2 at 3.36 and 2 at 3.44 Å) and 4 Ba (2 at 3.57, 1 at 3.65 and 1 at 3.67 Å) [distorted cuboctahedron]", "Sn": "5 Pt at 2.70 to 2.74 Å, 5 Ba (2 at 3.59, 2 at 3.77 and 1 at 3.80 Å) and 2 Sn at 3.78 Å"}, "lowest_mixture_of_other_formulas": [{"formula": "BaPt2Sn2", "space_group": "P2_1/m", "share_of_atoms": 0.462, "formation_energy_eV_per_atom": -0.869, "structure_is_from": "OQMD"}, {"formula": "Ba4Pt9In13", "space_group": "P-6m2", "share_of_atoms": 0.4, "formation_energy_eV_per_atom": -0.765, "structure_is_by_analogy": true}, {"formula": "BaPt2", "space_group": "Fd-3m", "share_of_atoms": 0.092, "formation_energy_eV_per_atom": -0.863, "structure_is_from": "the Materials Project"}, {"formula": "BaPtSn", "space_group": "P2_13", "share_of_atoms": 0.046, "formation_energy_eV_per_atom": -0.963, "structure_is_by_analogy": true}], "energy_above_that_mixture_meV_per_atom": -15}, "structure": {"cell": {"a": 4.891, "b": 4.713, "c": 10.594, "beta": 92.58}, "sites": [["Ba", "2e", 0.2351, 0.25, 0.2447], ["Pt", "2e", 0.2695, 0.25, 0.633], ["Pt", "2e", 0.8202, 0.25, 0.0034], ["In", "2e", 0.756, 0.25, 0.502], ["Sn", "2e", 0.3058, 0.25, 0.8889]], "relaxed_in": "r²SCAN", "before_relaxation": {"source": "a calculated one from the Open Quantum Materials Database", "space_group": "P2_1/m", "cell": {"a": 4.901, "b": 4.72, "c": 10.697, "beta": 92.53}, "sites": [["Ba", "2e", 0.2349, 0.25, 0.2445], ["Pt", "2e", 0.2682, 0.25, 0.6338], ["Pt", "2e", 0.8174, 0.25, 0.0024], ["In", "2e", 0.755, 0.25, 0.5028], ["Sn", "2e", 0.3051, 0.25, 0.8878]]}}, "notes_on_the_results": {"notes": ["The relaxed crystal is itself among the listed phases, one from OQMD.", "No lower state came from starting with parallel or opposed spins."]}, "run_times": {"relaxation_and_ground_state": ["The learned potential PET-MAD, first guess at the structure, which DFT may not use (10 atoms): 14 s on 4 vCPUs (Intel Xeon).", "Our DFT code, r²SCAN single point, 3 runs (10 atoms): from 17 s to 19 s (both of those: 144 k-points, light settings) on 4 vCPUs (AMD EPYC), summing to 54 s.", "Our DFT code, r²SCAN single point, 9 runs: from 9 s (10 atoms, 144 k-points, spin-polarised, light settings) to 18 s (20 atoms, 72 k-points, spin-polarised, light settings) on 16 vCPUs (AMD EPYC), summing to 2.1 min.", "Our DFT code, r²SCAN relaxation (10 atoms, 168 k-points, 5 steps): 16 s on 16 vCPUs (AMD EPYC).", "Our DFT code, r²SCAN single point with band energies (10 atoms, 196 k-points, bands at 282 k-points): 22 s on 16 vCPUs (AMD EPYC).", "Our DFT code, r²SCAN single point with density of states (10 atoms, 72 k-points, 576-point k-mesh for the density of states): 23 s on 16 vCPUs (AMD EPYC).", "Our DFT code, r²SCAN+SOC single point with density of states (10 atoms, 72 k-points, 576-point k-mesh for the density of states): 47 s on 16 vCPUs (AMD EPYC).", "Together these used 66 vCPU-minutes."]}}